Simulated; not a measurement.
{"formula": "GaSb", "space_group": "P6_3mc", "property": "point defect", "of": {"defect": "Ga on Sb's site"}, "method": {"name": "r²SCAN+rVV10 supercell at one k-point, searched from several starting structures in PBEsol, corrected for its size, and set against HSE06's band edges", "program": "VASP 6.6.1, with our DFT code for the band edges and the permittivity, and pydefect 0.10.1 for the correction"}, "notes": ["Only the nearest neighbours are listed, so longer bonds may be left out.", "The remaining notes are on the crystal's structure and ground state.", "The ground state's two gaps alone don't show whether spin–orbit coupling has inverted the bands.", "With spin–orbit coupling a gap in r²SCAN+rVV10 is usually too narrow, unless the bands are inverted, so it needn't be nearer the real one than the gap without."], "caution": "Some of these results are doubtful; see the notes after them.", "structure": {"cell": {"a": 4.301, "c": 7.094}, "sites": [["Ga", "2b", "1/3", "2/3", 0], ["Sb", "2b", "1/3", "2/3", 0.3737]], "relaxed_in": "r²SCAN+rVV10", "starting_structure": "a calculated one from the Materials Project"}, "values": {"host_band_gap_eV": 0.74, "stable_charges": [0, -1, -2], "further_charges_may_be_stable": true, "transition_levels": [{"charges": "0/-1", "above_valence_band_eV": null, "below_conduction_band_eV": null}, {"charges": "-1/-2", "above_valence_band_eV": 0.1, "below_conduction_band_eV": 0.63}], "formation_energy_with_fermi_level_at_valence_band_top_eV": {"0": null, "-1": 1.09, "-2": 1.19}, "formation_energy_with_fermi_level_in_mid_gap_eV": 0.45, "growth_for_these_energies": {"favours_the_defect": "most", "chemical_potentials_from_elements_at_0_K_eV": {"Ga": 0.0, "Sb": -0.39}, "in_equilibrium_with": ["elemental Ga"]}, "opposite_growth": {"chemical_potentials_from_elements_at_0_K_eV": {"Ga": -0.39, "Sb": 0.0}, "in_equilibrium_with": ["elemental Sb"], "adds_to_formation_energy_eV": 0.78}, "unpaired_electrons": {"-1": 1, "-2": 0}}, "ground_state": {"method": "r²SCAN+rVV10", "program": "our DFT code", "energy_above_hull_meV_per_atom": 12, "magnetic_order": "none"}, "notes_on_the_results": {"notes": ["Charges from +2 to −2 were calculated, in a supercell of 48 atoms whose images lie 11.2 Å apart. There, at one mean-value k-point, away from Γ, VASP relaxed 16 defect structures with PBEsol, and then, with r²SCAN+rVV10, the best at each charge that the defect held. A relaxation stops, often at its first step in the second functional, once it is predicted to gain under 4 meV more in the first or 8 meV in the second, and that gain is counted. One that runs out of steps may have up to 50 meV left. The size correction (after Kumagai and Oba) uses a static permittivity of 14.8 to 15.3 by axis. Across a direct gap of only 0.45 eV that permittivity may be too large, and so the correction too small.", "Aligned by the mean electrostatic potential, HSE06's valence-band top lies 0.13 eV below r²SCAN+rVV10's, and its conduction-band bottom 0.20 eV above r²SCAN+rVV10's, whose gap is 0.41 eV with the supercell's settings. These values leave out spin–orbit coupling, which narrows the ground state's gap by 0.23 eV. Unless it is said below, a deep level stays put while those edges move, so its depth changes by that edge's shift.", "The level (0/−1) isn't given: a further hole may well be held like the one before it, but this method can't show how deeply. It isn't known whether the defect can turn positive. At a charge of −1 the hole has a wide orbital made of the band's own states, so that hole's energy is counted from the valence-band top, and moves with it from r²SCAN to HSE06.", "At a charge of −2, it has 4 Ga at 2.42 Å, where Sb had 4 Ga at 2.64 Å. At a charge of −1, with one unpaired electron and 40% of the atoms' spin on two Ga and four Sb, it has 4 Ga at 2.42 to 2.47 Å, where Sb had 4 Ga at 2.64 Å.", "These further numbers aren't settled. By r²SCAN+rVV10's own states, at +2, +1, 0, −1 and −2, (0/−1) lies 0.07 eV inside the valence band. A carrier in a wide orbital is counted from its band edge there, and moves with it from r²SCAN to HSE06. The energy of so spread a hole depends on the cell. At its one k-point, the perfect crystal's highest filled level lies 0.42 eV below the valence-band top.", "These numbers aren't settled, and are only for information. With the Fermi level at the valence-band top, the formation energy came out at 1.06 eV or less at a charge of 0. A bound isn't a run's energy, but that of the next charge with a weakly bound carrier added.", "With the Fermi level at the valence-band top, the formation energy is 2.09 eV at a charge of +2 and 1.54 eV at +1. By these runs those charges are never stable, and in a larger cell the defect may not keep them.", "With the Fermi level less than 0.14 eV below the conduction-band bottom its energy is below zero, so it would form until it had pushed the Fermi level back.", "The remaining notes are on the crystal's structure and ground state.", "The crystal lies 12 meV per atom above another structure of this formula, one from the Materials Project in space group F-43m.", "In r²SCAN+rVV10, a gap as narrow as this crystal's is often half the real one, or less."], "on_the_method": {"known_error": "This sort of defect wasn't checked systematically, but donors' levels deeper than 0.1 eV were 0.4 eV from measured ones on average, and anion vacancies' 0.6 eV; formation energies were 0.5 eV off for Schottky and Frenkel pairs, nearly all in halides, and a like calculation of neutral oxygen vacancies was 0.8 eV off."}}, "run_times": {"this_property": ["Our DFT code, r²SCAN single point, 2 runs (4 atoms): 6 s (108 k-points) and 9 s (486 k-points) on 4 vCPUs.", "Our DFT code, r²SCAN single point with band energies, 2 runs (4 atoms, 245 k-points): 7 s (bands at 15 k-points) and 12 s (bands at 112 k-points) on 4 vCPUs (Intel Xeon).", "Our DFT code, HSE06 single point with band energies (4 atoms, 196 k-points, bands at 2 k-points): 27 s on 16 vCPUs (AMD EPYC).", "Our DFT code, r²SCAN single point with band energies (4 atoms, 196 k-points, bands at 4 k-points): 6 s on 4 vCPUs (AMD EPYC).", "Our DFT code, r²SCAN DFPT Γ-point phonons, permittivity and Born charges with their ground state (4 atoms, 486 k-points, 1,568-point k-mesh for the density and further k-points of its own for the field's response): 68 s on 16 vCPUs (AMD EPYC).", "pydefect, finite-size charge corrections, 18 runs: 2 to 3 s each on 4 vCPUs, summing to 45 s.", "Its runs, timed or not, include those on the perfect crystal, and any on an element, but not those behind its hull of competing phases."]}}